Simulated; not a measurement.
{"formula": "HgMn4Cl8", "space_group": "C2/m", "property": "orbital make-up of the electronic states", "method": {"name": "r²SCAN+U (U = 1.7 eV on Mn), with Löwdin's projections of the states", "program": "our DFT code", "known_error": "In our tests on eleven compounds of Cr to Ni, VASP's U, which acts on other orbitals than our DFT code's, gave the d states 1 to 9 points more of the valence edge, in one made the lowest empty state another band's, and moved the d states' centre up by up to 0.4 eV and the anion's p down by up to 0.6 in the five where those were compared, while another choice of orbitals often changes a share by 10 to 60% of itself."}, "notes": ["Our DFT code projects the states on free atoms' orbitals, made orthogonal by Löwdin's method, and our own script averages over energy, so counts and shares are approximate.", "A shell's centre is the mean energy of the middle 80% of its filled states, over all its element's atoms, and its marks are the means around their 10% and 90% points. Its count includes its share of the bonds, so a formally empty shell has one too.", "Energies are from the valence-band top, and states are counted down to −12 eV, or −17 for Hg 5d and Cl 3p. A shell may have gaps between its marks, so its centre is a mean and needn't be a level. Weight in a distant band can pull a mark far out, and the centre too.", "The U lowers the filled states of the shell that it acts on and raises the empty ones, so these figures depend on its size.", "The shares of the highest filled and the lowest empty state are means over any states that are degenerate with them. Those within 0.3 eV can differ, since a flatter band nearby can outweigh that state.", "These states are calculated without spin–orbit coupling, which would split Hg 5d.", "The remaining notes are on the crystal's structure and ground state.", "In our tests on five chlorides and bromides, the gap in r²SCAN with a U was up to 1.5 eV too narrow.", "r²SCAN+U can choose the wrong magnetic order, or give one to a crystal that really has none."], "caution": "Some of these results are doubtful; see the notes after them.", "structure": {"cell": {"a": 18.101, "b": 3.729, "c": 12.492, "beta": 131.19}, "sites": [["Hg", "2a", 0, 0, 0], ["Mn", "4i", 0.1473, 0, 0.4702], ["Mn", "4i", 0.3364, 0, 0.1744], ["Cl", "4i", 0.0398, 0, 0.7338], ["Cl", "4i", 0.2896, 0, 0.929], ["Cl", "4i", 0.3363, 0, 0.6518], ["Cl", "4i", 0.3631, 0, 0.4029]], "relaxed_in": "r²SCAN+U (U = 1.7 eV on Mn)", "starting_structure": "a calculated one from the Alexandria database"}, "values": {"filled_shells": {"Hg 5d": {"electrons_per_atom": 10.0, "centre_eV": -4.29, "lower_mark_eV": -4.5, "upper_mark_eV": -4.1}, "Mn 3d": {"electrons_per_atom": 5.2, "centre_eV": -4.35, "lower_mark_eV": -5.8, "upper_mark_eV": -2.3}, "Cl 3p": {"electrons_per_atom": 5.6, "centre_eV": -4.05, "lower_mark_eV": -5.8, "upper_mark_eV": -2.3}}, "shares_within_0.3_eV_of_the_valence_band_top_percent": {"Cl 3p": 3, "Hg 5d": 1, "Mn 3d": 1, "the rest": 95}, "shares_within_0.3_eV_of_the_conduction_band_bottom_percent": {"Mn 3d": 87, "Cl 3p": 2, "the rest": 11}, "shares_of_the_highest_filled_state_percent": {"Cl 3p": 3, "Hg 5d": 1, "the rest": 96}, "shares_of_the_lowest_empty_state_percent": {"Mn 3d": 85, "Cl 3p": 2, "the rest": 13}}, "ground_state": {"method": "r²SCAN+U", "program": "our DFT code", "energy_above_hull_meV_per_atom": 27, "magnetic_order": "ferrimagnetic"}, "notes_on_the_results": {"notes": ["The rest of the states lies in shells that aren't named, such as most elements' outer s, or in no orbital, as between the atoms. At the valence-band top it is so large that the named shells are a poor description. Most metals' empty p shells aren't projected on, so their neighbours' counts and shares take in part of that weight.", "The remaining notes are on the crystal's structure and ground state.", "Its opposed Mn moments are equal, as in an antiferromagnet, and it counts as ferrimagnetic only because no symmetry relates their sites."]}, "run_times": {"this_property": ["Our DFT code, r²SCAN+U single point with density of states (13 atoms, 7×7×7 k-mesh, 16×16×16 k-mesh for the density of states, spin-polarised): 6.8 min on 16 vCPUs (Intel Xeon)."]}}